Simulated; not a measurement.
{"formula": "RaPuS3", "space_group": "Pnma", "property": "electric field gradients and quadrupole couplings", "method": {"name": "r²SCAN+rVV10", "program": "dft", "known_error": "In our tests on 74 crystals, none a known magnet or with a U, 83 quadrupole couplings lay typically 10% from the measured ones, but small ones can be far off, and in four salts with nearly degenerate d orbitals Fe's Mössbauer splittings were mostly 1.6 to 3 times too large."}, "notes": ["The gradients are for atoms at rest. Vzz is the tensor's principal value of largest size. A coupling is the size of eQVzz/h, for the isotope's tabulated quadrupole moment Q (Stone, IAEA, INDC(NDS)-0833, 2021). A site's number counts its element's sites in the structure's order.", "Spin–orbit coupling is left out, which can move the gradients at and beside Pu. In our tests it moved some heavy elements' by next to nothing, and Bi's in Bi₂Se₃ by over half.", "We haven't compared a gradient at Ra with measurement, so the known error doesn't cover it.", "The gradients are those of the magnetic state, whose order, uneven filling of the orbitals or slight distortion can give a site a gradient or an asymmetry that the structure's symmetry forbids. Where it makes a site's atoms differ, the largest is given. An NQR line leaves out the hyperfine field of that order, which would split it.", "The remaining notes are on the crystal's structure and ground state.", "Nearly all the compounds of Ra from which the hull is built are copies of like elements' compounds, so a missing competing phase is likelier than usual.", "A partly filled 5f shell has several states in r²SCAN, and a calculation can end in one that is up to 0.1 eV per atom above the lowest, with another gap and another ranking of the magnetic orders.", "r²SCAN puts the filled 5f levels of plutonium too high and the empty ones too low, so the real gap may be much wider than r²SCAN's.", "r²SCAN+rVV10 can choose the wrong magnetic order, or give one to a crystal that really has none."], "caution": "Some of these results are doubtful; see the notes after them.", "values": {"sites": {"Ra": {"Vzz_1e21_V_per_m2": 8.97, "asymmetry": 0.9}, "Pu": {"Vzz_1e21_V_per_m2": null}, "S1": {"Vzz_1e21_V_per_m2": -1.03, "asymmetry": 0.53, "Vzz_axis": "at 79° to its shortest bond (to Pu)", "isotope": "33S", "quadrupole_coupling_size_MHz": 1.72, "highest_NQR_line_MHz": 0.902}, "S2": {"Vzz_1e21_V_per_m2": 1.51, "asymmetry": 0.47, "Vzz_axis": "at 65° to its shortest bond (to Pu)", "isotope": "33S", "quadrupole_coupling_size_MHz": 2.53, "highest_NQR_line_MHz": 1.31}}}, "structure": {"cell": {"a": 7.442, "b": 10.428, "c": 7.288}, "sites": [["Ra", "4c", 0.045, 0.25, 0.4907], ["Pu", "4a", 0, 0, 0], ["S", "4c", 0.4864, 0.25, 0.5674], ["S", "8d", 0.2083, 0.5337, 0.7088]], "relaxed_in": "r²SCAN+rVV10", "starting_structure": "a guess, made by putting other elements into another crystal's structure, with its cell estimated from like compounds, by learned potentials and a fit to DFT's volumes"}, "ground_state": {"method": "r²SCAN+rVV10", "program": "dft", "energy_above_hull_meV_per_atom": 0, "magnetic_order": "ferromagnetic"}, "notes_on_the_results": {"notes": ["In 10²¹ V/m², Vzz comes out as −11.5 (asymmetry 0.48) at Pu. That isn't given as a value, since the f shell may be partly filled, and this calculation can't be relied on for which of its orbitals are filled.", "By Löwdin's projections, S1's p orbital along the axis of Vzz holds 1.57 electrons, and the two across it 1.51 each on average; S2's p orbital along the axis of Vzz holds 1.52 electrons, and the two across it 1.53 each on average. These counts move charge from anions to cations, so they compare only between sites with like neighbours, and to about 0.03 electron. In our tests an imbalance of under 0.2 electron followed the gradient poorly.", "Where the asymmetry is near 1, Vzz's sign and axis say little.", "The remaining notes are on the crystal's structure and ground state.", "The ground state's moments on plutonium are the spins alone, without the orbital moments that spin–orbit coupling brings. The real moments on plutonium, and their order, may be quite different, or they may vanish."]}, "run_times": {"this_property": ["r²SCAN+rVV10 single point with electric field gradients (20 atoms, 80 k-points, spin-polarised): 3.9 min on 16 vCPUs (Intel Xeon).", "r²SCAN+rVV10 single point (20 atoms, 80 k-points, spin-polarised): 3.4 min on 16 vCPUs (Intel Xeon).", "Together these used 1.9 vCPU-hours."]}}